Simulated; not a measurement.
{"molecule": "PtF(acac)", "what": "The cross section and rate for the ionisation of (acetylacetonato)fluoroplatinum by electrons, with its polarisability, in the gas", "formula": "C5H7FO2Pt", "ligands": {"acac": "acetylacetonato"}, "about": "Each species is calculated as one molecule in vacuum, in its lowest form found. Molecules are chosen to fill series, and some have never been made.", "series": ["The ions of MF(acac), in the gas", "The ions of Pt(acac)X, in the gas", "The ions of PtF₂₋ₙ(acac)ₙ, in the gas"], "method": {"structure": "The lowest form found of the neutral, a singlet, from starts that the learned potential OrbMol-v2 proposed. It was relaxed in ωB97X-D3(BJ), in PySCF.", "cross_section": "The binary-encounter-Bethe (BEB) model of Kim and Rudd (Phys. Rev. A 50, 3954), a formula with no fitted constant, on the binding and kinetic energies of Hartree–Fock orbitals from PySCF 2.15.1. Those are in def2-TZVP. The level with the largest share (48%) of the orbital that ωB97X-D3(BJ)'s ion lacks is moved to ωB97M-V's vertical ionisation energy, as is any that lies above that, and the others keep Hartree–Fock's energies, which are often too deep. The rates depend strongly on those levels, so they're rougher than the peak. It's the total over all the ions that a collision gives, but leaves out excitation followed by autoionisation. Orbitals of like energies are listed together. Atoms beyond Ne have that basis uncontracted, and SBKJC core potentials, after Huo and Kim (Chem. Phys. Lett. 319, 576). Ionisation from those cores is left out.", "on_G₀W₀'s_levels": "The same sum, on ωB97X-D3(BJ)'s orbitals in that basis, with their binding energies from PySCF's G₀W₀ (density-fitted, by analytic continuation), and with no level moved. Each estimates a band of the photoelectron spectrum, without spin–orbit coupling, though beyond about 20 eV a real band often breaks up into satellites. Levels that DFT puts deeper than 40 eV only keep DFT's energies, and are marked so. A level's make-up is Löwdin's, in the free atoms' orbitals.", "dipole_and_polarisability": "ωB97M-V without its VV10 term, in PySCF, with all electrons in x2c-TZVPPall and diffuse functions. The polarisability is the electronic part alone, from the dipole in small static fields."}, "checks_against_measurements": ["On 1 measured peak cross section of a transition metal's compound, BEB on Hartree–Fock's levels is off by 0.30 Å² (2.0%), but that is too few to judge. BEB on G₀W₀'s levels is off by 9.7%.", "The rates, and the cross sections away from the peak, aren't checked.", "On 23 measured first photoelectron bands of transition metals' compounds (mostly closed shells), G₀W₀ is off by a mean of 0.25 eV (2.6%) and at most 0.7 eV, which passes the limit of 5% that was set beforehand. Their deeper levels aren't checked.", "On 16 measured polarisabilities (of hydrides, halides, three metallocenes and OsO4), ωB97M-V is off by a mean of 0.31 Å³ (3.6%), which passes the limit of 6% that was set beforehand, as do its trends. It had no case like this one, so this counts as unchecked."], "vertical_ionisation_energy_eV": {"ωB97M-V": 8.71, "PBE0-D3(BJ)": 8.45, "r²SCAN-D4": 8.16, "B2GP-PLYP-D3(BJ)": 8.65}, "Hartree–Fock_orbitals_[binding_eV,kinetic_eV,electrons]": [[9.8, 45.3, 2, "moved to the ionisation energy"], [10.8, 59.6, 2], [11.2, 70.2, 2], [11.9, 62.3, 2], [11.9, 77.7, 2], [13.0, 59.7, 2], [14.0, 61.7, 2], [14.8, 62.3, 2], [14.9, 69.8, 2], [15.3, 39.7, 4], [15.6, 51.6, 2], [15.8, 43.4, 2], [16.0, 49.9, 2], [16.4, 43.2, 2], [17.0, 37.4, 2], [17.2, 49.1, 2], [17.6, 36.3, 2], [19.0, 39.1, 2], [19.8, 49.9, 2], [21.3, 53.7, 2], [22.8, 48.1, 2], [26.7, 37.6, 2], [28.2, 40.6, 2], [29.7, 45.1, 2], [38.5, 73.0, 4], [39.1, 100.4, 2], [71.5, 64.0, 6], [121.5, 49.0, 2], [307.3, 435.9, 10], [560.4, 794.4, 4], [712.0, 1013.4, 2]], "BEB_cross_section_Å²": {"10 eV": 0.19, "12 eV": 0.631, "15 eV": 1.9, "20 eV": 5.39, "30 eV": 11.5, "50 eV": 17.3, "70 eV": 19.2, "100 eV": 19.4, "200 eV": 16.4, "500 eV": 10.1, "1000 eV": 6.26}, "its_peak": {"eV": 88, "Å²": 19.5}, "BEB_rate_coefficient_for_Maxwellian_electrons_m³_per_s": {"kT = 2 eV": {"value": 3.8e-16, "with_the_methods'_highest_and_lowest_ionisation_energies": [3.8e-16, 4.8e-16]}, "kT = 3 eV": {"value": 3e-15, "with_the_methods'_highest_and_lowest_ionisation_energies": [3e-15, 3.4e-15]}, "kT = 5 eV": {"value": 2e-14, "with_the_methods'_highest_and_lowest_ionisation_energies": [2e-14, 2.2e-14]}, "kT = 10 eV": {"value": 1.1e-13, "with_the_methods'_highest_and_lowest_ionisation_energies": [1.1e-13, 1.2e-13]}}, "on_G₀W₀'s_levels": {"G₀W₀_levels_[binding_eV,kinetic_eV,electrons,make-up]": [[8.7, 69.5, 2, "47% Pt 5d"], [9.2, 62.3, 2, "67% Pt 5d"], [9.5, 58.9, 2, "50% Pt 5d, 26% C 2p"], [9.6, 73.6, 2, "68% Pt 5d, 21% F 2p"], [10.2, 53.9, 2, "55% Pt 5d, 32% C 2p"], [11.4, 65.9, 2, "44% O 2p, 26% C 2p"], [12.2, 70.5, 2, "38% F 2p, 38% O 2p"], [12.7, 71.7, 2, "68% F 2p, 20% Pt 5d"], [13.0, 63.3, 2, "37% F 2p, 22% C 2p"], [13.7, 45.8, 2, "38% O 2p, 28% C 2p"], [13.8, 58.7, 2, "36% F 2p, 24% C 2p"], [14.0, 39.1, 2, "40% C 2p, 26% O 2p"], [14.5, 43.2, 2, "39% C 2p, 26% H 1s"], [14.9, 31.7, 2, "56% C 2p, 33% H 1s"], [15.0, 42.8, 2, "46% C 2p, 22% H 1s"], [15.4, 48.4, 2, "46% C 2p, 40% O 2p"], [15.6, 35.6, 2, "50% C 2p, 27% O 2p"], [16.0, 34.8, 2, "55% C 2p, 29% O 2p"], [17.0, 37.5, 2, "50% C 2p, 21% O 2p"], [17.8, 50.6, 2, "40% O 2p, 40% C 2p"], [18.9, 54.7, 2, "47% O 2p"], [20.1, 49.0, 2, "32% C 2p, 27% C 2s"], [23.3, 38.6, 2, "43% C 2s, 31% C 2p"], [24.6, 41.7, 2, "48% C 2s, 22% C 2p"], [25.4, 46.1, 2, "55% C 2s, 21% C 2p"], [32.6, 72.2, 4, "57% O 2s"], [33.2, 104.8, 2, "90% F 2s"], [63.6, 64.4, 6, "99% Pt 5p", "DFT's"], [109.5, 50.2, 2, "99% Pt 5s", "DFT's"], [281.2, 435.4, 10, "99% C 1s", "DFT's"], [524.4, 793.8, 4, "100% O 1s", "DFT's"], [671.0, 1012.9, 2, "100% F 1s", "DFT's"]], "BEB_cross_section_Å²": {"10 eV": 0.302, "12 eV": 1.3, "15 eV": 3.38, "20 eV": 8.13, "30 eV": 15.3, "50 eV": 21.6, "70 eV": 23.4, "100 eV": 23.3, "200 eV": 19.3, "500 eV": 11.8, "1000 eV": 7.24}, "its_peak": {"eV": 82, "Å²": 23.6}, "BEB_rate_coefficient_for_Maxwellian_electrons_m³_per_s": {"kT = 2 eV": 6.7e-16, "kT = 3 eV": 5e-15, "kT = 5 eV": 3.1e-14, "kT = 10 eV": 1.6e-13}, "agreement": "Its first level, at 8.71 eV, is 1% below ωB97M-V's vertical ionisation energy without its spin–orbit shift. Its peak is 21% above that on Hartree–Fock's levels, and its rate at kT = 3 eV is 65% above theirs."}, "in_ωB97M-V": {"dipole_moment_D": 6.6, "mean_polarisability_Å³": 15.7}, "atoms_in_ωB97X-D3(BJ)_Å": "Pt 0.000 0.000 0.000; F -0.800 1.232 1.240; C -3.243 -1.738 -2.013; C -1.809 -1.465 -1.641; O -1.703 -0.581 -0.713; C -0.770 -2.142 -2.282; C 0.606 -1.976 -2.025; C 1.621 -2.777 -2.796; O 1.095 -1.179 -1.164; H -3.324 -2.494 -2.804; H -3.787 -2.078 -1.119; H -3.712 -0.801 -2.348; H -1.051 -2.862 -3.050; H 2.227 -3.364 -2.089; H 2.301 -2.086 -3.318; H 1.153 -3.450 -3.525", "run_times": ["ωB97X-D3(BJ) relaxations of a neutral species, with its vibrations, and its single points in four functionals and with spin–orbit coupling, and its ions at that structure, its Hartree–Fock orbitals and its dipole in small fields, in PySCF (16 atoms): 1,235 s on 8 vCPUs (AMD EPYC).", "ωB97X-D3(BJ) single points of a neutral and its cation, with the neutral's Hartree–Fock orbitals and G0W0 levels, in PySCF (16 atoms): 135 s on 8 vCPUs (Intel Xeon)."]}